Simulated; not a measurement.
{"formula": "Pb2MnTeO6", "space_group": "Fm-3m", "property": "dielectric response", "method": {"name": "r²SCAN+U (U = 1.7 eV on Mn) finite displacements for the vibrations and the Born charges, by forces and Berry phases, and HSE06 perturbation theory for the electronic permittivity, at 0 K, in its magnetic order and averaged over that order's domains", "program": "dft", "known_error": "In our tests of this method on magnetic insulators in which HSE06 gave a value, most of them with a U, the electronic permittivity was typically 5% from the measured one (12 crystals, whose mean errors reached 10%), and the static one typically 7% (15, many measured at room temperature, whose mean errors reached 21%)."}, "notes": ["Perturbation theory here doesn't take r²SCAN with spin, so the electronic permittivity is HSE06's, on the same structure.", "The indices and the reflectance, at normal incidence, hold well below the gap and above the vibrations, and the polarisability is by Clausius and Mossotti's relation.", "Tensors have x along a and y in the plane of a and b, and a Born tensor is that of the atom at its site's listed position, with a row for each direction of the field.", "The listed frequencies are harmonic, at Γ and transverse, with each degenerate set given once, and a negative one is imaginary. Stability away from Γ wasn't calculated.", "The values leave out spin–orbit coupling.", "The remaining notes are on the crystal's structure and ground state.", "In our tests on oxides, the gap in r²SCAN with a U missed measured ones by 0.5 eV on average, and was about as often too wide as too narrow.", "With spin–orbit coupling a gap in r²SCAN+U is usually too narrow, so it needn't be nearer the real one than the gap without.", "r²SCAN+U can choose the wrong magnetic order, or give one to a crystal that really has none."], "structure": {"cell": {"a": 8.099}, "sites": [["Pb", "8c", 0.25, 0.25, 0.25], ["Mn", "4a", 0, 0, 0], ["Te", "4b", 0.5, 0.5, 0.5], ["O", "24e", 0.262, 0, 0]], "relaxed_in": "r²SCAN+U (U = 1.7 eV on Mn)", "starting_structure": "a calculated one from the Open Quantum Materials Database"}, "values": {"static_permittivity": null, "electronic_permittivity": 5.34, "ionic_permittivity": null, "refractive_index": 2.31, "principal_refractive_indices": [2.312, 2.312, 2.312], "birefringence": 0.0, "reflectance_below_the_gap": 0.157, "electronic_polarisability_Å3_per_formula_unit": 18.8, "static_permittivity_tensor": null, "electronic_permittivity_tensor": [[5.34, 0, 0], [0, 5.34, 0], [0, 0, 5.34]], "born_charges_e": [{"site": "Pb", "mean": 3.86}, {"site": "Mn", "mean": 2.77}, {"site": "Te", "mean": 4.84}, {"site": "O", "mean": -2.55, "tensor": [[-2.74, 0, 0], [0, -2.46, 0], [0, 0, -2.46]]}], "infrared_active_frequencies_cm-1": [-79, 207, 330, 644], "permittivity_that_each_adds": null, "other_optical_frequencies_cm-1": [-144, 11, 220, 335, 575, 692], "highest_polar_longitudinal_frequency_cm-1": 701}, "ground_state": {"method": "r²SCAN+U", "program": "dft", "energy_above_hull_meV_per_atom": 27, "magnetic_order": "antiferromagnetic"}, "notes_on_the_results": {"notes": ["The static permittivity is too unsure to count as a result. A vibration at Γ is imaginary, at 144i cm⁻¹, so in r²SCAN+U the crystal would distort, unless zero-point motion or heat holds it. The ions' response holds only at a minimum. Moving the atoms along the vibration at 144i cm⁻¹ would lower the space group to I4/m, R-3 or C2/m, or further, depending on how its components are combined. From the electrons and the real vibrations alone, the static permittivity would be 13.5. That leaves out a polar vibration that came out imaginary or at zero, so a real crystal's value may be far higher for a field along that vibration's dipole.", "The lowest optical vibration's kinetic energy is 100% O, and the highest one's 100% O.", "The structure's symmetry forbids piezoelectricity.", "For comparison, the crystal was relaxed again and calculated wholly in PBEsol, with a U of 3.9 eV on Mn. Its volume there is 0.5% smaller. Its gap on the k-mesh is then 1.22 eV. That gives a mean electronic permittivity of 6.46 and no firm static one, with the lowest vibration at 153i cm⁻¹. That relaxation, and any run in PBEsol with phonons or Berry phases, count in this record's times, but not in its values."]}, "run_times": {"this_property": ["r²SCAN+U finite-difference Γ-point phonons with their ground state (20 atoms, 64 k-points, spin-polarised): 82 s on 16 vCPUs (AMD EPYC).", "r²SCAN+U single point with Berry-phase polarisation, 5 runs (20 atoms, 100 k-points, spin-polarised): 15 to 33 s each on 4 vCPUs (AMD EPYC), summing to 2.4 min.", "r²SCAN+U single point with Berry-phase polarisation, 8 runs (20 atoms, 100 k-points, spin-polarised): 9 to 29 s each on 16 vCPUs (AMD EPYC), summing to 2.3 min.", "HSE06 single point (20 atoms, 3×3×3 k-mesh, spin-polarised): 21 s on 16 vCPUs (AMD EPYC).", "HSE06 DFPT permittivity and Born charges with their ground state (20 atoms, 3×3×3 k-mesh, further k-points of its own for the field's response, spin-polarised): 3.4 min on 32 vCPUs (AMD EPYC).", "PBEsol+U single point (20 atoms, 36 k-points, spin-polarised): 8 s on 4 vCPUs (AMD EPYC 9R14).", "PBEsol+U relaxation, 2 runs (20 atoms, spin-polarised): 13 s (36 k-points, 5 steps) and 14 s (150 k-points, 2 steps) on 4 vCPUs (AMD EPYC).", "PBEsol+U single point with band energies, 2 runs (20 atoms, 150 k-points, spin-polarised): 11 s (bands at 6 k-points) and 39 s (bands at 64 k-points) on 4 vCPUs.", "PBEsol+U DFPT Γ-point phonons, permittivity and Born charges with their ground state (20 atoms, 96 k-points, further k-points of its own for the field's response, spin-polarised): 1.9 min on 16 vCPUs (AMD EPYC).", "Together these used 3.6 vCPU-hours."]}}